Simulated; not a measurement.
{"material": "amorphous SiO₂/largely crystalline HfO₂ with an oxide layer of 50% Nb and 50% Tm, at 10.9×10¹⁴ cations/cm²", "family": "thinner and thicker dipole layers between amorphous silica and largely crystalline hafnia", "design": {"dopant": "Nb", "codopant": "Tm", "share": 50, "cations": 12}, "added_cations_1e14_per_cm2": {"Nb": 5.44, "Tm": 5.44}, "method": "Learned potentials made this structure. NEP89 quenched the two films, and PET-MAD relaxed them, and then, with every mass set to 25 u, melted the middle of the stack at 5000 K, held it at 3200 K for 4.5 ps, cooled it to 1400 K in 9 ps and then to 100 K, and relaxed it. r²SCAN in our DFT code at 500 eV (PAW, Γ point, dipole correction) then relaxed it for up to 12 steps, towards 0.12 eV/Å. Atoms tagged 0 stayed where the potentials put them, and those tagged 2 moved as one body. The undoped stacks' and crystalline oxides' values were calculated beforehand in our DFT code, with the same PAW files. A threshold shift is the vacuum step of a blank, which is the same stack with a layer of HfO₂, less this stack's. The learned potential is poor for open 4f shells, so it melted Lu in place of Tm, and only the DFT relaxation tells the two apart. There Tm is trivalent, with its 4f electrons held in the core, so their levels are left out of the gap. The blank's layer has as many cations as this one. What HSE06 adds to the blank is taken from a blank with eight. No cell was tested for whether bonds still join the silica to the hafnia.", "check_against_measurements": "At this dose the method failed its check. With La, Al and Y, mean shifts from the blank were 0.37 V off, where predicting no shift gives 0.29, though the three came out in the measured order. From the stack with no layer, which wasn't the check's zero, they were 0.20 V off. The measured values were interpolated or scaled from other doses, and the other elements and quantities are unchecked at this one. No measured shift was compared for Nb. No measured shift was compared for Tm.", "limits": "There is no silicon channel, gate metal or fixed charge, and the layer was put at the interface by hand. The potentials have no explicit long-range electrostatics. PET-MAD's energies favour large dipoles more than r²SCAN's do, so it probably exaggerates differences between layers. The slab's free faces can set its gap. The melt's height is fixed by an assumed volume for each oxide, which the added thickness mostly repeats.", "note": "This is one small glass. Its step scatters from glass to glass by 0.6 to 1.2 V, depending on the layer, so only the mean of many is a prediction. A state's shares are as our DFT code divides it among the atoms, and another division would give other shares.", "caution": "Some of these results are doubtful; see the notes after them.", "zero_of_the_shifts": "The blank only adds HfO₂ to HfO₂, which should shift nothing, yet its vacuum step lies 0.41 ± 0.05 V from that of the stack with no layer, for an unknown cause. So the zero of these shifts is unsure by about that much, and those from the blank were mostly more negative than the measured ones. This layer's mean shift is negative from the blank and positive from the stack with no layer, so the calculation doesn't show which way it moves a threshold.", "threshold_shift_of_all_cells_V": {"mean": -0.107, "standard_error": 0.078, "cells": 128, "mean_from_the_stack_with_no_layer": 0.303}, "r2SCAN": {"vacuum_step_hafnia_less_silica_eV": -2.339, "slab_gap_eV": 2.94, "highest_filled_state_shares": {"O": 0.96, "Si": 0.03, "Hf": 0.0, "Tm": 0.01, "Nb": 0.0}, "lowest_empty_state_shares": {"O": 0.31, "Si": 0.0, "Hf": 0.03, "Tm": 0.01, "Nb": 0.65}, "threshold_shift_V": 0.563, "largest_force_left_eV_per_angstrom": 0.076, "dopants": {"Nb": {"effective_coordination_number": 4.33, "oxygen_bond_angstrom": 1.905, "share_of_its_oxygens_on_Si": 0.23, "share_of_its_oxygens_on_Hf": 0.27}, "Tm": {"effective_coordination_number": 5.25, "oxygen_bond_angstrom": 2.209, "share_of_its_oxygens_on_Si": 0.38, "share_of_its_oxygens_on_Hf": 0.21}}, "Si_O_Si_bridges": 41, "oxygens_on_one_Si": 14, "O_O_bonds": 0}, "structure_from_the_learned_potentials": {"cell_angstrom": [10.5, 10.5, 31.0], "elements": "O Si O Si O O O O O O Si O Si O O O O Si O Si O O O Si O O Si O O O O Si Si Si O O Si O Si O O O O O O O Si Si Si O Si O Si Si O Si O O O O Si O Si Si O O O O O O Si O O Hf O O O O O O O Hf O O Hf O O Hf Hf Hf Hf O O O O O Hf O O O O O Hf O Hf Hf Hf O Hf O Hf Hf O O O Hf O Hf Hf O O O O Hf O O O O O O Hf O O Hf O O Hf O O Hf Hf O O O Tm Nb O Tm Nb O Tm O O O O O O O O Nb Nb O Tm O O O O O Nb Tm O O O O O O O Nb O Tm", "tags": "100011000101101101011011100110011111000111001110001001111000010000000100112112122211122211122211212112212121122112112112212212222112221121122211111111111111111111111111111111111111", "positions_angstrom": [[8.986, 3.579, 14.409], [8.499, 0.38, 6.522], [6.005, 5.307, 8.114], [9.253, 5.872, 7.057], [5.527, 2.522, 11.783], [6.98, 3.61, 9.961], [2.183, 1.842, 8.303], [8.112, 10.235, 7.965], [0.698, 2.908, 6.383], [6.024, 9.231, 9.71], [9.8, 2.844, 7.23], [10.33, 6.054, 10.688], [1.042, 2.213, 9.378], [5.594, 0.103, 7.496], [1.227, 4.493, 17.382], [10.073, 0.243, 12.121], [1.512, 9.627, 7.972], [5.601, 9.139, 11.311], [10.091, 1.973, 8.566], [9.156, 6.903, 10.012], [4.434, 4.081, 9.963], [7.318, 10.379, 5.51], [6.799, 1.113, 9.72], [4.701, 3.946, 11.568], [6.177, 10.385, 12.122], [7.854, 5.862, 6.225], [1.434, 7.113, 6.208], [6.092, 7.736, 11.934], [2.746, 8.128, 9.893], [1.994, 0.681, 5.942], [9.397, 4.352, 7.596], [0.915, 1.194, 12.086], [10.156, 9.084, 12.003], [9.72, 9.508, 14.91], [5.879, 9.76, 15.362], [3.984, 9.108, 11.81], [5.011, 2.874, 6.307], [5.503, 6.865, 6.007], [4.252, 7.87, 6.015], [7.673, 6.36, 10.444], [1.264, 8.863, 11.926], [9.61, 8.678, 13.498], [9.069, 6.907, 8.321], [4.816, 9.271, 5.299], [9.359, 8.43, 10.746], [2.666, 6.691, 12.158], [6.87, 6.328, 11.855], [2.5, 8.381, 8.363], [2.096, 2.129, 6.698], [8.59, 2.023, 6.5], [2.668, 8.175, 11.493], [5.71, 4.23, 5.726], [5.738, 3.947, 8.991], [1.623, 8.289, 16.409], [8.186, 2.221, 11.808], [6.907, 2.236, 10.848], [0.686, 9.288, 15.562], [1.685, 7.072, 7.828], [0.053, 6.23, 6.089], [9.991, 10.393, 6.216], [1.025, 9.971, 6.442], [3.315, 4.034, 12.436], [6.66, 10.376, 8.678], [6.28, 5.552, 6.514], [3.852, 8.416, 7.482], [5.303, 1.534, 5.425], [3.381, 3.003, 6.273], [5.571, 2.79, 7.852], [1.128, 8.597, 5.613], [1.34, 1.124, 10.55], [5.718, 0.02, 5.873], [2.946, 6.941, 5.522], [1.166, 2.578, 21.394], [8.242, 9.532, 20.248], [6.345, 9.325, 23.881], [8.336, 2.673, 21.31], [9.936, 8.207, 19.879], [6.342, 4.079, 23.882], [6.476, 3.852, 15.971], [8.095, 3.752, 25.693], [8.095, 9.004, 25.694], [4.593, 5.193, 24.176], [4.768, 1.779, 17.356], [1.233, 0.13, 22.021], [10.032, 1.567, 21.626], [9.844, 9.327, 23.878], [1.101, 1.31, 25.641], [8.093, 10.442, 24.168], [3.887, 8.367, 18.884], [2.904, 1.523, 21.531], [8.068, 4.309, 20.2], [9.847, 1.352, 23.687], [4.595, 1.31, 25.64], [2.841, 4.08, 23.883], [2.61, 9.034, 17.391], [3.385, 2.387, 19.594], [4.595, 10.44, 24.169], [6.474, 0.084, 20.083], [1.092, 3.75, 25.701], [4.872, 7.801, 20.627], [7.758, 8.732, 18.413], [6.344, 6.603, 23.691], [2.843, 7.856, 25.272], [8.162, 5.439, 22.034], [2.843, 2.604, 25.268], [4.589, 4.099, 20.322], [9.844, 2.606, 25.269], [5.258, 9.653, 18.017], [1.11, 9.29, 20.45], [1.09, 9.004, 25.695], [1.094, 5.191, 24.175], [9.827, 6.751, 21.505], [7.168, 6.241, 16.984], [2.846, 1.357, 23.681], [7.311, 1.03, 17.227], [4.754, 0.83, 19.091], [4.59, 3.75, 25.696], [6.235, 6.761, 21.59], [2.611, 6.447, 21.456], [9.847, 4.076, 23.882], [8.087, 1.314, 25.638], [0.942, 5.469, 21.986], [1.1, 6.563, 25.645], [1.093, 10.443, 24.168], [6.329, 5.288, 20.189], [2.848, 6.606, 23.688], [2.842, 9.331, 23.886], [9.844, 6.602, 23.691], [8.096, 6.562, 25.646], [9.366, 5.719, 19.701], [6.36, 1.435, 21.617], [6.342, 1.353, 23.682], [4.595, 9.0, 25.694], [6.345, 7.854, 25.273], [2.258, 7.701, 19.839], [7.908, 7.947, 21.436], [9.844, 7.859, 25.27], [2.969, 5.12, 20.015], [4.591, 2.798, 21.856], [6.342, 2.605, 25.266], [8.096, 5.192, 24.173], [4.594, 6.56, 25.65], [8.015, 3.588, 18.315], [6.028, 2.477, 19.726], [3.045, 3.296, 17.442], [5.333, 5.688, 16.678], [8.572, 8.987, 15.968], [3.582, 5.832, 13.949], [0.995, 5.562, 15.979], [4.074, 2.321, 14.326], [9.082, 7.036, 17.905], [4.466, 6.942, 17.684], [7.089, 1.659, 14.279], [2.228, 7.122, 15.364], [5.595, 5.233, 12.036], [4.528, 5.53, 22.05], [0.984, 7.983, 21.922], [8.105, 0.207, 22.054], [5.504, 6.187, 14.867], [8.739, 1.98, 13.641], [6.917, 9.763, 16.847], [3.606, 4.8, 15.983], [5.339, 0.682, 13.814], [1.204, 3.668, 9.985], [1.869, 2.32, 15.848], [4.656, 0.312, 22.018], [2.113, 0.913, 13.166], [9.663, 5.818, 15.911], [2.306, 2.638, 14.139], [7.834, 5.321, 14.926], [9.963, 0.225, 20.1], [0.529, 2.698, 12.667], [3.048, 10.319, 19.89], [9.591, 0.609, 14.708], [5.068, 4.217, 18.116], [7.87, 6.064, 13.051], [0.662, 7.256, 17.251], [6.512, 2.854, 17.495], [1.561, 4.691, 14.258], [1.159, 4.827, 11.639]]}, "structure_after_r2SCAN": {"cell_angstrom": [10.5, 10.5, 31.0], "elements": "O Si O Si O O O O O O Si O Si O O O O Si O Si O O O Si O O Si O O O O Si Si Si O O Si O Si O O O O O O O Si Si Si O Si O Si Si O Si O O O O Si O Si Si O O O O O O Si O O Hf O O O O O O O Hf O O Hf O O Hf Hf Hf Hf O O O O O Hf O O O O O Hf O Hf Hf Hf O Hf O Hf Hf O O O Hf O Hf Hf O O O O Hf O O O O O O Hf O O Hf O O Hf O O Hf Hf O O O Tm Nb O Tm Nb O Tm O O O O O O O O Nb Nb O Tm O O O O O Nb Tm O O O O O O O Nb O Tm", "tags": "100011000101101101011011100110011111000111001110001001111000010000000100112112122211122211122211212112212121122112112112212212222112221121122211111111111111111111111111111111111111", "positions_angstrom": [[9.018, 3.467, 14.37], [8.499, 0.38, 6.522], [6.005, 5.307, 8.114], [9.253, 5.872, 7.057], [5.551, 2.438, 11.748], [6.985, 3.613, 9.96], [2.183, 1.842, 8.303], [8.112, 10.235, 7.965], [0.698, 2.908, 6.383], [6.035, 9.192, 9.673], [9.8, 2.844, 7.23], [10.32, 6.044, 10.678], [1.035, 2.19, 9.368], [5.594, 0.103, 7.496], [1.348, 4.535, 17.248], [10.081, 0.212, 12.139], [1.512, 9.627, 7.972], [5.639, 9.067, 11.267], [10.091, 1.973, 8.566], [9.15, 6.888, 9.99], [4.443, 4.07, 9.968], [7.318, 10.379, 5.51], [6.792, 1.102, 9.711], [4.738, 3.863, 11.55], [6.33, 10.246, 12.083], [7.854, 5.862, 6.225], [1.434, 7.113, 6.208], [6.003, 7.614, 11.871], [2.799, 8.157, 9.885], [1.994, 0.681, 5.942], [9.397, 4.352, 7.596], [0.937, 1.147, 12.05], [10.165, 9.052, 11.961], [9.784, 9.419, 14.838], [6.03, 9.631, 15.221], [4.021, 9.133, 11.821], [5.011, 2.874, 6.307], [5.503, 6.865, 6.007], [4.252, 7.87, 6.015], [7.662, 6.33, 10.391], [1.278, 8.851, 11.898], [9.608, 8.598, 13.434], [9.069, 6.907, 8.321], [4.816, 9.271, 5.299], [9.354, 8.415, 10.71], [2.715, 6.692, 12.098], [6.882, 6.263, 11.805], [2.5, 8.381, 8.363], [2.096, 2.129, 6.698], [8.59, 2.023, 6.5], [2.701, 8.191, 11.478], [5.71, 4.23, 5.726], [5.738, 3.947, 8.991], [1.779, 8.286, 16.172], [8.239, 2.196, 11.75], [6.946, 2.223, 10.818], [0.816, 9.274, 15.337], [1.685, 7.072, 7.828], [0.053, 6.23, 6.089], [9.991, 10.393, 6.216], [1.025, 9.971, 6.442], [3.359, 3.966, 12.413], [6.66, 10.376, 8.678], [6.28, 5.552, 6.514], [3.852, 8.416, 7.482], [5.303, 1.534, 5.425], [3.381, 3.003, 6.273], [5.571, 2.79, 7.852], [1.128, 8.597, 5.613], [1.313, 1.064, 10.508], [5.718, 0.02, 5.873], [2.946, 6.941, 5.522], [1.234, 2.686, 21.18], [8.347, 9.59, 20.051], [6.441, 9.434, 23.648], [8.434, 2.762, 21.071], [10.039, 8.278, 19.644], [6.439, 4.188, 23.649], [6.527, 3.822, 15.819], [8.192, 3.862, 25.46], [8.191, 9.113, 25.461], [4.689, 5.302, 23.943], [4.845, 1.758, 17.21], [1.325, 0.234, 21.797], [10.12, 1.648, 21.388], [9.94, 9.436, 23.644], [1.198, 1.419, 25.408], [8.19, 10.55, 23.934], [3.97, 8.369, 18.642], [2.974, 1.649, 21.32], [8.192, 4.401, 19.954], [9.943, 1.461, 23.453], [4.692, 1.419, 25.407], [2.937, 4.189, 23.65], [2.791, 9.066, 17.102], [3.474, 2.44, 19.418], [4.691, 10.549, 23.935], [6.6, 0.136, 19.888], [1.188, 3.859, 25.468], [4.978, 7.864, 20.403], [7.78, 8.703, 18.301], [6.44, 6.712, 23.458], [2.94, 7.965, 25.039], [8.264, 5.516, 21.805], [2.94, 2.712, 25.035], [4.697, 4.167, 20.118], [9.94, 2.715, 25.036], [5.36, 9.669, 17.854], [1.206, 9.376, 20.227], [1.186, 9.112, 25.462], [1.19, 5.3, 23.942], [9.936, 6.834, 21.267], [7.285, 6.183, 16.88], [2.943, 1.466, 23.447], [7.408, 0.992, 17.069], [4.829, 0.817, 18.948], [4.686, 3.86, 25.463], [6.346, 6.828, 21.352], [2.72, 6.522, 21.219], [9.943, 4.184, 23.649], [8.183, 1.422, 25.405], [1.05, 5.56, 21.763], [1.196, 6.672, 25.411], [1.189, 10.552, 23.934], [6.444, 5.352, 19.956], [2.945, 6.715, 23.455], [2.939, 9.44, 23.653], [9.94, 6.711, 23.458], [8.192, 6.671, 25.413], [9.498, 5.782, 19.481], [6.477, 1.52, 21.388], [6.438, 1.462, 23.449], [4.691, 9.109, 25.461], [6.441, 7.963, 25.04], [2.341, 7.764, 19.622], [8.028, 8.023, 21.255], [9.94, 7.968, 25.037], [3.08, 5.188, 19.799], [4.673, 2.908, 21.677], [6.438, 2.714, 25.033], [8.192, 5.301, 23.94], [4.69, 6.669, 25.417], [8.1, 3.553, 18.128], [6.09, 2.504, 19.541], [3.129, 3.294, 17.285], [5.45, 5.662, 16.536], [8.744, 8.824, 15.973], [3.743, 5.806, 13.805], [1.115, 5.573, 15.825], [4.126, 2.238, 14.264], [9.198, 7.128, 17.655], [4.54, 6.899, 17.531], [7.059, 1.588, 14.167], [2.386, 7.108, 15.165], [5.634, 5.133, 12.074], [4.642, 5.624, 21.826], [1.076, 8.084, 21.707], [8.215, 0.3, 21.835], [5.65, 6.192, 14.751], [8.738, 1.88, 13.589], [7.02, 9.719, 16.725], [3.732, 4.77, 15.806], [5.321, 0.546, 13.684], [1.211, 3.631, 10.004], [1.904, 2.32, 15.744], [4.741, 0.417, 21.739], [2.172, 0.858, 13.082], [9.784, 5.844, 15.75], [2.373, 2.598, 14.036], [7.949, 5.271, 14.83], [10.055, 0.297, 19.877], [0.574, 2.643, 12.644], [3.1, 10.353, 19.646], [9.518, 0.504, 14.71], [5.156, 4.2, 17.952], [7.942, 6.039, 12.954], [0.826, 7.292, 17.059], [6.594, 2.806, 17.329], [1.614, 4.681, 14.133], [1.156, 4.817, 11.638]]}, "notes_on_the_results": {"known_limit": "Where our DFT code holds a lanthanide's 4f shell in the core, it uses pslibrary's PAW files with an added f projector. That projector was set by agreement with VASP, so a repeat in VASP isn't wholly independent. "}, "run_times": ["melt and quench of 2 cells with the learned potential PET-MAD, 64 runs (180 atoms): 2,581 to 5,042 s each on 4 vCPUs (AMD EPYC, Intel Xeon).", "r²SCAN relaxation in our DFT code, 128 runs (180 atoms): 157 to 736 s each on 16 vCPUs (AMD EPYC, Intel Xeon).", "HSE06 single point in our DFT code, 4 runs (180 atoms): 952 to 1,019 s each on 16 vCPUs (AMD EPYC)."]}